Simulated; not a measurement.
{"formula": "Cs2TlScF6", "space_group": "Fm-3m", "property": "electric field gradients and quadrupole couplings", "method": {"name": "r²SCAN", "program": "dft", "known_error": "In our tests on 74 crystals, 83 quadrupole couplings of various elements lay typically 10% from the measured ones, and within 25% four times in five, though small ones can be far off."}, "notes": ["The gradients are for atoms at rest. Vzz is the tensor's principal value of largest size.", "Spin–orbit coupling is left out, which can move the gradients at and beside Tl. In our tests it moved some heavy elements' by next to nothing, and Bi's in Bi₂Se₃ by over half.", "The remaining notes are on the crystal's structure and ground state.", "The gap of a halide in r²SCAN is typically 25 to 35% too narrow, by our tests.", "With spin–orbit coupling a gap in r²SCAN is usually too narrow, so it needn't be nearer the real one than the gap without."], "structure": {"cell": {"a": 9.37}, "sites": [["Cs", "8c", 0.25, 0.25, 0.25], ["Tl", "4a", 0, 0, 0], ["Sc", "4b", 0.5, 0.5, 0.5], ["F", "24e", 0.2846, 0, 0]], "relaxed_in": "r²SCAN", "starting_structure": "a calculated one from the Materials Project"}, "values": {"sites": {"Cs": {"Vzz_1e21_V_per_m2": 0.0}, "Tl": {"Vzz_1e21_V_per_m2": 0.0}, "Sc": {"Vzz_1e21_V_per_m2": 0.0}, "F": {"Vzz_1e21_V_per_m2": 2.34, "asymmetry": 0.0, "Vzz_axis": "along ⟨100⟩ (towards a neighbouring Sc)"}}}, "ground_state": {"method": "r²SCAN", "program": "dft", "energy_above_hull_meV_per_atom": 0, "magnetic_order": "none"}, "notes_on_the_results": {"notes": ["Among the atoms of F, Vzz lies along 3 different directions.", "By Löwdin's projections, F's p orbital along the axis of Vzz holds 1.84 electrons, and the two across it 1.89 each on average. These counts move charge from anions to cations, so they compare only between sites with like neighbours, and to about 0.03 electron. In our tests an imbalance of under 0.2 electron followed the gradient poorly."]}, "run_times": {"this_property": ["r²SCAN single point with electric field gradients (10 atoms, 6×6×6 k-mesh): 10 s on 4 vCPUs (Intel Xeon).", "r²SCAN single point (10 atoms, 6×6×6 k-mesh): 17 s on 4 vCPUs (Intel Xeon).", "Together these used 1.8 vCPU-minutes."]}}